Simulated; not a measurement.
{"subject": "A step of wet etching: the Si–O bond of Si(OH)₂–O in the ring Si(OH)₂O(SiH₂O)₃, attacked in water by H₂PO₄⁻, with 3 further water molecules", "context": "The cluster is a free molecule that stands for one site of SiO₂, with no lattice to hold it. The etchant is met in hot phosphoric acid. Clusters and etchants are crossed systematically, so this needn't be a workable etch, and one step's rate isn't a film's etch rate.", "cluster_smiles": "O[Si:1]1(O)O[SiH2]O[SiH2]O[SiH2][O:2]1", "etchant_smiles": "[O-:3]P(O)(O)=O", "numbered_atoms": "1 is the centre, 2 leaves it, and 3 or an atom like it attacks. Protons on N, O, S and halogens are free to move, so the names are of the starting forms.", "total_charge": -1, "method": {"search": "A learned potential (OrbMol-v2), with a correction for the solvent that we fitted to DFT, searched at random for the complexes, intermediates and saddles, with protons passing directly or by way of the other molecules. It kept only paths on which the named etchant breaks the named bond, though a water may bind the centre too, and which leave the cluster's other bonds whole. So an attack by another of the molecules, on another bond or on a capping group may be faster. Most of that search ran on a quicker network that we taught to copy the potential, which then refined the lowest. All structures are closed shells, so no path by way of radicals, or of the solid's own electrons and holes, was searched.", "structures_and_vibrations": "B3LYP-D4 in PySCF, in a C-PCM continuum of water with SMD's radii (but at least 2 Å for metals), then converged the lowest candidates, followed each saddle downhill to both its ends by relaxations in short steps, and gave the vibrations, by differences of its forces. Its basis is def2-SVP on H to F, and def2-TZVP on heavier atoms without the main groups' f functions, with diffuse functions on N, chalcogens and halogens. Every structure, vibration and energy here is from DFT or beyond. ", "energies": "Final energies are single points by PySCF, in the def2-TZVPD basis with density fitting, in SMD's continuum of water at 25 °C, with SMD18's radii for Br and I and at least 2 Å for each metal. Elements past Kr have def2's scalar-relativistic core potentials, and there is no other relativity, no spin–orbit coupling and no counterpoise correction. The second continuum is C-PCM, with 1.2 times the van der Waals radii (1.32 Å for H, and at least 2.4 Å for metals) and no surface tensions. The values in a vacuum are on the same structures. There most ions with two or more negative charges don't bind their last electrons, which only the basis holds in. CCSD(T) is a composite estimate of its basis limit in a vacuum, with ωB97M-V's solvation energy added: Hartree–Fock in quadruple zeta, MP2's correlation extrapolated from triple and quadruple zeta (both by PySCF), and Psi4's DLPNO-CCSD(T) less its local MP2 in triple zeta, with its normal cut-offs, but for a tight one on pairs and looser ones on triples. The bases are jun-cc-pV(n+d)Z for H, B to F and Al to Cl, cc-pwCVnZ for the d block, and aug-cc-pwCVnZ less its highest diffuse shell for the heavier p block, with core potentials from Cu on. The d block's outer cores and the heavier p block's d shells are correlated, and other cores are frozen. On 14 small reactions of ours, the local approximation was 0.014 eV (0.6% of their mean size) from canonical CCSD(T) on average, and at most 0.04 eV (3%), and bound every complex a little too weakly.", "charges_and_bond_orders": "Charges, Wiberg's bond orders (both in intrinsic atomic orbitals) and frontier levels are ωB97M-V's in SMD. Atoms are numbered by their lines in that point's own structure, and angles are in degrees.", "free_energies": "A free energy adds to each method's energy the zero-point and thermal terms of a rigid rotor and harmonic oscillator, with Grimme's free-rotor entropy for soft modes, at 1 mol/L. Each state is the lowest arrangement that was found for it, with no symmetry number or entropy of conformers, so values are for one bond. Changes of conformer and of hydrogen bonds, the moves of protons away from an intermediate's centre or within the reactants' and products' complexes, and a metal's uptake of water are all taken to be fast.", "barriers_and_rates": "The barrier is the largest rise in free energy along the path, from the separate reactants, their complex, or any intermediate that is reached before that rise's top. B3LYP-D4, with estimated thermal terms, judges which minima off the path are so reached. But where such a minimum seemed deep enough to raise the barrier, and its way in lay within about 30 kJ/mol of that top, ωB97M-V at 25 °C settles it for all methods. Every method's barrier is along the path that is lowest by ωB97M-V, which needn't be its own lowest. Rates are Eyring's, with no tunnelling or recrossing. The continuum is that of pure water at 25 °C at every temperature, which is a rough stand-in for a hot or concentrated bath, and its own entropy is counted in the energy. Bringing molecules together costs a gas's entropy here, so a barrier from the separate reactants probably grows too fast with temperature, by roughly 15 kJ/mol in 100 K, and these rates give no reliable activation energy."}, "known_errors": "These calculations missed their check against measurements, in every method. On 31 measured rates of molecules in water, ωB97M-V's barriers are 13 kJ/mol (17%) off on average, which is over a hundredfold in rate. It orders 49 of 53 clearly different pairs of molecules' rates rightly, but its differences are about as far off as the measured ones are large. Against 19 etch rates of Si, Ge and their compounds, each taken as one site's barrier, it's 27 kJ/mol (30%) off, and orders only 16 of 21 clear pairs rightly, so it doesn't predict selectivities. Its 22 activation energies are 30 kJ/mol (51%) too low on average. No molecule tested an oxidation, fluoride's attack on Si, or any bond of Si or Ge but Si–O, and nothing tested HfO₂, ZrO₂, a low-k film or any III–V compound but AlN. For Si–O bonds, ωB97M-V's barriers are 13 kJ/mol (19%) too high on average for four methylsiloxanes with H₃O⁺ and OH⁻, but 30 (30%) too low against six etch rates of silica. In our own tests, three new searches in place of the one, with an earlier and less thorough way of following them up, moved 102 barriers by 4 kJ/mol (6%) on average, 13 of them by over 10, and by at most 26. Converging and vibrating the structures again in a triple-zeta basis on every atom moved 21 smaller cases' barriers by 1.2 kJ/mol (1.4%) on average, and by at most 4. The forces leave out the grid's response. Adding it, on a finer grid, moved 34 structures' free energies by 0.3 kJ/mol on average (0.4% of a typical barrier), and by at most 3.", "separate_reactants": {"about": "The zero of every level is the cluster alone at 1 mol/L, and the etchant together with its waters at 1 mol/L, each in the continuum.", "cluster": {"centre": "Si2", "centre's_charge": 1.97, "centre's_neighbours": [{"atoms": "Si2–O10", "group": "O(Si), which leaves", "length_ang": 1.622, "bond_order": 0.71, "charge": -1.02, "hydrogen_bonds_accepted": 0}, {"atoms": "Si2–O1", "group": "OH", "length_ang": 1.634, "bond_order": 0.75, "charge": -0.91, "hydrogen_bonds_accepted": 0, "angle_from_the_leaving_atom": 105}, {"atoms": "Si2–O3", "group": "OH", "length_ang": 1.631, "bond_order": 0.76, "charge": -0.91, "hydrogen_bonds_accepted": 0, "angle_from_the_leaving_atom": 111}, {"atoms": "Si2–O4", "group": "O(Si)", "length_ang": 1.618, "bond_order": 0.72, "charge": -1.02, "hydrogen_bonds_accepted": 0, "angle_from_the_leaving_atom": 111}], "highest_filled_eV": -10.744, "lowest_empty_eV": 0.69, "imaginary_modes_counted_as_real_per_cm": ["8i"]}, "etchant_with_its_waters": {"molecules": "H₂PO₄⁻ + 3 H₂O", "highest_filled_eV": -10.132}}, "mechanism": "associative: the centre takes a new group, and the bond breaks afterwards", "lowest_path_found": [{"point": "the reactants' complex", "molecules": "Si₄H₈O₆ + H₂PO₄⁻ + 3 H₂O", "free_energy_at_25_C_kJ_per_mol": {"ωB97M-V": 8.4, "PBE0-D3(BJ)": 2.6, "r²SCAN-D4": 0.1, "LC-ωPBE-D3(BJ)": 6.3, "ωB97M-V in C-PCM": 1.8}, "energy_without_thermal_terms_by_ωB97M-V_kJ_per_mol": -56.3, "centre": "Si2", "centre's_charge": 1.92, "centre's_neighbours": [{"atoms": "Si2–O10", "group": "O(Si), which leaves", "length_ang": 1.632, "bond_order": 0.71, "charge": -1.01, "hydrogen_bonds_accepted": 0}, {"atoms": "Si2–O1", "group": "OH", "length_ang": 1.635, "bond_order": 0.74, "charge": -0.91, "hydrogen_bonds_accepted": 1, "angle_from_the_leaving_atom": 107}, {"atoms": "Si2–O3", "group": "OH", "length_ang": 1.616, "bond_order": 0.81, "charge": -0.93, "hydrogen_bonds_accepted": 0, "angle_from_the_leaving_atom": 107}, {"atoms": "Si2–O4", "group": "O(Si)", "length_ang": 1.637, "bond_order": 0.7, "charge": -1.01, "hydrogen_bonds_accepted": 0, "angle_from_the_leaving_atom": 109}]}, {"point": "saddle 1", "what": "Between the two ends of its descents, Si2–O15 forms.", "unstable_mode_per_cm": "120i", "that_mode_mostly_changes": ["Si2–O15"], "free_energy_at_25_C_kJ_per_mol": {"ωB97M-V": 40.4, "PBE0-D3(BJ)": 48.8, "r²SCAN-D4": 45.1, "LC-ωPBE-D3(BJ)": 41.4, "ωB97M-V in C-PCM": 39.9}, "energy_without_thermal_terms_by_ωB97M-V_kJ_per_mol": -33.4, "centre": "Si2", "centre's_charge": 1.9, "centre's_neighbours": [{"atoms": "Si2–O10", "group": "O(Si), which leaves", "length_ang": 1.647, "bond_order": 0.69, "charge": -1.0, "hydrogen_bonds_accepted": 1}, {"atoms": "Si2–O1", "group": "OH", "length_ang": 1.689, "bond_order": 0.66, "charge": -0.89, "hydrogen_bonds_accepted": 1, "angle_from_the_leaving_atom": 100}, {"atoms": "Si2–O3", "group": "OH", "length_ang": 1.656, "bond_order": 0.71, "charge": -0.86, "hydrogen_bonds_accepted": 1, "angle_from_the_leaving_atom": 119}, {"atoms": "Si2–O4", "group": "O(Si)", "length_ang": 1.634, "bond_order": 0.72, "charge": -1.01, "hydrogen_bonds_accepted": 0, "angle_from_the_leaving_atom": 116}, {"atoms": "Si2–O15", "group": "O(P)", "length_ang": 2.253, "bond_order": 0.22, "charge": -1.0, "hydrogen_bonds_accepted": 0, "angle_from_the_leaving_atom": 81}]}, {"point": "intermediate 1", "what": "an adduct", "molecules": "Si₄H₁₀PO₁₀⁻ + 3 H₂O", "free_energy_at_25_C_kJ_per_mol": {"ωB97M-V": 36.4, "PBE0-D3(BJ)": 40.8, "r²SCAN-D4": 37.7, "LC-ωPBE-D3(BJ)": 33.9, "ωB97M-V in C-PCM": 33.0}, "energy_without_thermal_terms_by_ωB97M-V_kJ_per_mol": -37.8, "centre": "Si2", "centre's_charge": 1.86, "centre's_neighbours": [{"atoms": "Si2–O10", "group": "O(Si), which leaves", "length_ang": 1.679, "bond_order": 0.65, "charge": -1.01, "hydrogen_bonds_accepted": 1}, {"atoms": "Si2–O1", "group": "OH", "length_ang": 1.735, "bond_order": 0.59, "charge": -0.9, "hydrogen_bonds_accepted": 1, "angle_from_the_leaving_atom": 94}, {"atoms": "Si2–O3", "group": "OH", "length_ang": 1.68, "bond_order": 0.68, "charge": -0.86, "hydrogen_bonds_accepted": 1, "angle_from_the_leaving_atom": 122}, {"atoms": "Si2–O4", "group": "O(Si)", "length_ang": 1.663, "bond_order": 0.68, "charge": -1.01, "hydrogen_bonds_accepted": 0, "angle_from_the_leaving_atom": 115}, {"atoms": "Si2–O11", "group": "O(P)", "length_ang": 1.885, "bond_order": 0.42, "charge": -0.97, "hydrogen_bonds_accepted": 0, "angle_from_the_leaving_atom": 87}]}, {"point": "saddle 2", "what": "Between the two ends of its descents, H33 moves from O18 to O10.", "unstable_mode_per_cm": "536i", "that_mode_mostly_changes": ["O10–H33", "O18–H33"], "free_energy_at_25_C_kJ_per_mol": {"ωB97M-V": 68.5, "PBE0-D3(BJ)": 67.2, "r²SCAN-D4": 60.9, "LC-ωPBE-D3(BJ)": 61.9, "ωB97M-V in C-PCM": 71.6}, "energy_without_thermal_terms_by_ωB97M-V_kJ_per_mol": 2.2, "centre": "Si2", "centre's_charge": 1.85, "centre's_neighbours": [{"atoms": "Si2–O10", "group": "O(Si), which leaves", "length_ang": 1.878, "bond_order": 0.41, "charge": -0.91, "hydrogen_bonds_accepted": 1}, {"atoms": "Si2–O1", "group": "OH", "length_ang": 1.657, "bond_order": 0.74, "charge": -0.92, "hydrogen_bonds_accepted": 0, "angle_from_the_leaving_atom": 87}, {"atoms": "Si2–O3", "group": "OH", "length_ang": 1.664, "bond_order": 0.71, "charge": -0.89, "hydrogen_bonds_accepted": 0, "angle_from_the_leaving_atom": 85}, {"atoms": "Si2–O4", "group": "O(Si)", "length_ang": 1.679, "bond_order": 0.63, "charge": -1.01, "hydrogen_bonds_accepted": 1, "angle_from_the_leaving_atom": 90}, {"atoms": "Si2–O11", "group": "O(P)", "length_ang": 1.777, "bond_order": 0.54, "charge": -1.01, "hydrogen_bonds_accepted": 0, "angle_from_the_leaving_atom": 176}], "other_changing_bonds": [{"atoms": "O10–H33", "length_ang": 1.21, "bond_order": 0.41}, {"atoms": "O18–H33", "length_ang": 1.203, "bond_order": 0.42}]}, {"point": "intermediate 2", "what": "an adduct", "molecules": "Si₄H₁₀PO₁₀⁻ + 3 H₂O", "free_energy_at_25_C_kJ_per_mol": {"ωB97M-V": 65.3, "PBE0-D3(BJ)": 67.6, "r²SCAN-D4": 63.5, "LC-ωPBE-D3(BJ)": 62.8, "ωB97M-V in C-PCM": 67.3}, "energy_without_thermal_terms_by_ωB97M-V_kJ_per_mol": -7.4, "centre": "Si2", "centre's_charge": 1.86, "centre's_neighbours": [{"atoms": "Si2–O10", "group": "OH(Si), which leaves", "length_ang": 2.005, "bond_order": 0.32, "charge": -0.85, "hydrogen_bonds_accepted": 0}, {"atoms": "Si2–O1", "group": "OH", "length_ang": 1.656, "bond_order": 0.72, "charge": -0.88, "hydrogen_bonds_accepted": 0, "angle_from_the_leaving_atom": 82}, {"atoms": "Si2–O3", "group": "OH", "length_ang": 1.643, "bond_order": 0.77, "charge": -0.92, "hydrogen_bonds_accepted": 0, "angle_from_the_leaving_atom": 84}, {"atoms": "Si2–O4", "group": "O(Si)", "length_ang": 1.667, "bond_order": 0.64, "charge": -1.01, "hydrogen_bonds_accepted": 1, "angle_from_the_leaving_atom": 87}, {"atoms": "Si2–O11", "group": "O(P)", "length_ang": 1.741, "bond_order": 0.57, "charge": -1.0, "hydrogen_bonds_accepted": 0, "angle_from_the_leaving_atom": 176}]}, {"point": "saddle 3", "what": "Between the two ends of its descents, Si2–O10 breaks.", "unstable_mode_per_cm": "79i", "that_mode_mostly_changes": ["Si2–O10"], "free_energy_at_25_C_kJ_per_mol": {"ωB97M-V": 64.1, "PBE0-D3(BJ)": 68.7, "r²SCAN-D4": 64.9, "LC-ωPBE-D3(BJ)": 63.0, "ωB97M-V in C-PCM": 61.9}, "energy_without_thermal_terms_by_ωB97M-V_kJ_per_mol": -2.7, "note": "By ωB97M-V, with the thermal terms, it lies under a neighbouring minimum, and so is no barrier from that side.", "centre": "Si2", "centre's_charge": 1.89, "centre's_neighbours": [{"atoms": "Si2–O10", "group": "OH(Si), which leaves", "length_ang": 2.208, "bond_order": 0.22, "charge": -0.86, "hydrogen_bonds_accepted": 0}, {"atoms": "Si2–O1", "group": "OH", "length_ang": 1.646, "bond_order": 0.73, "charge": -0.88, "hydrogen_bonds_accepted": 0, "angle_from_the_leaving_atom": 78}, {"atoms": "Si2–O3", "group": "OH", "length_ang": 1.641, "bond_order": 0.76, "charge": -0.92, "hydrogen_bonds_accepted": 0, "angle_from_the_leaving_atom": 81}, {"atoms": "Si2–O4", "group": "O(Si)", "length_ang": 1.64, "bond_order": 0.69, "charge": -1.01, "hydrogen_bonds_accepted": 0, "angle_from_the_leaving_atom": 85}, {"atoms": "Si2–O11", "group": "O(P)", "length_ang": 1.712, "bond_order": 0.6, "charge": -1.0, "hydrogen_bonds_accepted": 0, "angle_from_the_leaving_atom": 175}]}, {"point": "the products' complex", "molecules": "Si₄H₁₀PO₁₀⁻ + 3 H₂O", "free_energy_at_25_C_kJ_per_mol": {"ωB97M-V": 6.8, "PBE0-D3(BJ)": 1.0, "r²SCAN-D4": 0.9, "LC-ωPBE-D3(BJ)": 2.8, "ωB97M-V in C-PCM": 2.6}, "energy_without_thermal_terms_by_ωB97M-V_kJ_per_mol": -60.6, "centre": "Si2", "centre's_charge": 1.93, "centre's_neighbours": [{"atoms": "Si2–O10", "group": "OH(Si), which leaves", "length_ang": 4.437, "bond_order": 0, "charge": -0.92, "hydrogen_bonds_accepted": 1}, {"atoms": "Si2–O1", "group": "OH", "length_ang": 1.624, "bond_order": 0.79, "charge": -0.94, "hydrogen_bonds_accepted": 0}, {"atoms": "Si2–O3", "group": "OH", "length_ang": 1.621, "bond_order": 0.79, "charge": -0.93, "hydrogen_bonds_accepted": 0}, {"atoms": "Si2–O4", "group": "O(Si)", "length_ang": 1.622, "bond_order": 0.72, "charge": -1.01, "hydrogen_bonds_accepted": 0}, {"atoms": "Si2–O15", "group": "O(P)", "length_ang": 1.652, "bond_order": 0.66, "charge": -0.99, "hydrogen_bonds_accepted": 0}]}], "barrier": {"at_25_C_kJ_per_mol": {"ωB97M-V": 68.5, "PBE0-D3(BJ)": 68.7, "r²SCAN-D4": 64.9, "LC-ωPBE-D3(BJ)": 63.0, "ωB97M-V in C-PCM": 71.6}, "range_over_the_methods_kJ_per_mol": 8.6, "that_range_as_percent_of_ωB97M-V's_barrier": 13, "by_ωB97M-V_it_runs": "from the separate reactants to saddle 2", "its_parts_by_ωB97M-V_kJ_per_mol": {"energy_in_a_vacuum": -49.6, "the_continuum": 51.8, "zero_point_energy": 2.7, "thermal_enthalpy": -3.5, "minus_T_times_entropy": 67.0}, "the_same_rise_by_the_structures'_B3LYP-D4_kJ_per_mol": 69.9}, "rates": [{"celsius": 25, "barrier_by_ωB97M-V_kJ_per_mol": 68.5, "log10_of_the_rate_per_second_with_1_mol_per_L_of_etchant": {"ωB97M-V": 0.8, "PBE0-D3(BJ)": 0.8, "r²SCAN-D4": 1.4, "LC-ωPBE-D3(BJ)": 1.8, "ωB97M-V in C-PCM": 0.2}, "log10_of_the_dilute_rate_constant_from_the_separate_reactants_by_ωB97M-V_L_per_mol_s": 0.8}, {"celsius": 80, "barrier_by_ωB97M-V_kJ_per_mol": 81.0, "log10_of_the_rate_per_second_with_1_mol_per_L_of_etchant": {"ωB97M-V": 0.9, "PBE0-D3(BJ)": 1.0, "r²SCAN-D4": 1.6, "LC-ωPBE-D3(BJ)": 1.8, "ωB97M-V in C-PCM": 0.4}}, {"celsius": 160, "barrier_by_ωB97M-V_kJ_per_mol": 99.1, "log10_of_the_rate_per_second_with_1_mol_per_L_of_etchant": {"ωB97M-V": 1.0, "PBE0-D3(BJ)": 1.2, "r²SCAN-D4": 1.7, "LC-ωPBE-D3(BJ)": 1.8, "ωB97M-V in C-PCM": 0.6}}], "another_path": {"mechanism": "associative: the centre takes a new group, and the bond breaks afterwards", "points": ["the reactants' complex", "saddle 1", "intermediate 1", {"point": "saddle 4", "what": "Between the two ends of its descents, Si2–O10 breaks and H33 moves from O18 to O10.", "unstable_mode_per_cm": "590i", "that_mode_mostly_changes": ["O18–H33", "O10–H33"], "free_energy_at_25_C_kJ_per_mol": {"ωB97M-V": 74.5, "PBE0-D3(BJ)": 68.4, "r²SCAN-D4": 64.3, "LC-ωPBE-D3(BJ)": 67.2, "ωB97M-V in C-PCM": 71.3}, "energy_without_thermal_terms_by_ωB97M-V_kJ_per_mol": 8.1, "centre": "Si2", "centre's_charge": 1.87, "centre's_neighbours": [{"atoms": "Si2–O10", "group": "OH(Si), which leaves", "length_ang": 1.987, "bond_order": 0.36, "charge": -0.91, "hydrogen_bonds_accepted": 0}, {"atoms": "Si2–O1", "group": "OH", "length_ang": 1.657, "bond_order": 0.75, "charge": -0.9, "hydrogen_bonds_accepted": 0, "angle_from_the_leaving_atom": 85}, {"atoms": "Si2–O3", "group": "OH", "length_ang": 1.724, "bond_order": 0.6, "charge": -0.9, "hydrogen_bonds_accepted": 1, "angle_from_the_leaving_atom": 173}, {"atoms": "Si2–O4", "group": "O(Si)", "length_ang": 1.651, "bond_order": 0.67, "charge": -1.01, "hydrogen_bonds_accepted": 0, "angle_from_the_leaving_atom": 87}, {"atoms": "Si2–O11", "group": "O(P)", "length_ang": 1.679, "bond_order": 0.63, "charge": -0.99, "hydrogen_bonds_accepted": 0, "angle_from_the_leaving_atom": 84}], "other_changing_bonds": [{"atoms": "O10–H33", "length_ang": 1.179, "bond_order": 0.45}, {"atoms": "O18–H33", "length_ang": 1.247, "bond_order": 0.39}]}, "the products' complex"], "barrier_at_25_C_kJ_per_mol": {"ωB97M-V": 74.5, "PBE0-D3(BJ)": 68.4, "r²SCAN-D4": 64.3, "LC-ωPBE-D3(BJ)": 67.2, "ωB97M-V in C-PCM": 71.3}}, "net_reaction": {"about": "That bond's reaction with the neutral reagent, between separate molecules in the continuum with no explicit water, each at 1 mol/L but for water, which is pure. Against eight measured equilibria, ωB97M-V's net reactions are 28 kJ/mol (109%) too favourable for the four in which HF replaces a borate's OH, and 6 (47%) off on average for the rest.", "smiles": "O=P(O)(O)O + O[Si]1(O)O[SiH2]O[SiH2]O[SiH2]O1 >> O=P(O)(O)O[Si](O)(O)O[SiH2]O[SiH2]O[SiH2]O", "free_energy_at_25_C_kJ_per_mol": {"ωB97M-V": 24.2, "PBE0-D3(BJ)": 17.9, "r²SCAN-D4": 19.2, "LC-ωPBE-D3(BJ)": 21.2, "CCSD(T)": 27.4, "ωB97M-V in C-PCM": 27.1}, "energy_without_thermal_terms_by_ωB97M-V_kJ_per_mol": -37.3}, "other_saddles_or_held_points": {"about": "These are the structures' own B3LYP-D4 energies, with no thermal terms, above the reactants' complex. None is on the paths above.", "list": [{"between": ["intermediate 1", "an adduct"], "is_a_saddle": true, "energy_kJ_per_mol": 58.6, "changing_bonds_ang": ["O–H 1.49", "O–H 1.05", "O–H 1.17", "O–H 1.26"]}, {"between": ["the products' complex", "an adduct"], "is_a_saddle": true, "energy_kJ_per_mol": 74.4, "changing_bonds_ang": ["O–H 1.56", "O–H 1.56", "O–H 1.02", "O–H 1.24", "O–H 1.19", "O–H 1.02"]}]}, "starts_in_the_search": 8995, "series": ["Si(OH)₂ in a ring of O and SiH₂, in which what changes is the ring's size", "Si(OH)₂–O in the ring Si(OH)₂O(SiH₂O)₃ with each etchant"], "structures_ang": {"the separate cluster": ["O -2.211 0.746 1.467", "Si -0.635 1.121 1.252", "O -0.137 2.342 2.213", "O -0.339 1.629 -0.256", "Si 0.154 1.433 -1.803", "O 0.907 -0.010 -1.973", "Si 0.904 -1.643 -1.851", "O 0.409 -2.089 -0.355", "Si 0.445 -1.830 1.262", "O 0.181 -0.243 1.573", "H -2.886 1.430 1.338", "H -0.275 2.275 3.170", "H -1.032 1.480 -2.681", "H 1.126 2.494 -2.123", "H -0.047 -2.215 -2.824", "H 2.286 -2.110 -2.078", "H 1.777 -2.171 1.799", "H -0.627 -2.641 1.869"], "the reactants' complex": ["O -0.085 -0.142 -0.797", "Si 1.235 0.127 0.130", "O 1.233 1.551 0.895", "O 1.379 -1.099 1.205", "Si 1.300 -2.734 1.326", "O 1.123 -3.394 -0.163", "Si 1.521 -3.437 -1.750", "O 2.629 -2.278 -2.081", "Si 3.090 -0.709 -2.178", "O 2.520 0.113 -0.876", "O -2.886 3.952 1.785", "P -2.182 2.765 0.959", "O -1.537 3.554 -0.264", "O -1.100 2.248 1.879", "O -3.195 1.771 0.470", "O -2.285 -0.785 0.472", "O -0.926 1.995 -2.290", "O -1.357 -0.208 3.048", "H -0.936 -0.436 -0.336", "H 0.362 1.858 1.288", "H 0.121 -3.104 2.132", "H 2.556 -3.212 1.937", "H 0.299 -3.200 -2.544", "H 2.132 -4.746 -2.051", "H 4.563 -0.651 -2.149", "H 2.536 -0.115 -3.411", "H -1.297 2.973 -1.055", "H -1.258 0.707 2.683", "H -1.973 -0.811 1.406", "H -2.708 0.111 0.419", "H -0.170 2.330 -2.797", "H -0.594 1.183 -1.835", "H -0.449 -0.509 3.202", "H -3.661 4.335 1.340"], "saddle 1": ["O 0.486 1.081 2.506", "Si -0.139 0.239 1.182", "O 1.000 -0.964 1.200", "O -1.644 -0.107 1.717", "Si -2.949 -0.995 1.270", "O -3.714 -0.360 -0.033", "Si -3.496 0.332 -1.500", "O -2.333 1.487 -1.451", "Si -0.715 1.738 -1.436", "O -0.045 1.417 0.035", "O -1.406 -3.014 -2.023", "P -0.388 -2.181 -1.325", "O 0.725 -1.778 -2.396", "O 0.377 -3.088 -0.240", "O -0.865 -0.934 -0.599", "O 2.850 1.801 -0.170", "O 2.926 -0.545 -1.590", "O 3.242 1.322 2.540", "H 0.035 1.904 2.743", "H 1.659 -0.899 1.908", "H -3.903 -0.885 2.394", "H -2.603 -2.410 1.044", "H -3.175 -0.680 -2.522", "H -4.759 1.024 -1.827", "H -0.046 0.992 -2.514", "H -0.520 3.190 -1.629", "H 1.509 -1.262 -2.038", "H 0.753 -2.486 0.452", "H 3.135 1.662 0.764", "H 1.884 1.907 -0.094", "H 2.900 0.292 -1.057", "H 3.413 -1.176 -1.037", "H 3.544 2.073 3.073", "H 2.262 1.300 2.654"], "intermediate 1": ["O 2.580 -0.166 0.559", "Si 0.852 -0.326 0.578", "O 0.958 -1.650 -0.450", "O 0.751 -0.508 2.228", "Si -0.433 -0.864 3.297", "O -1.545 0.339 3.405", "Si -2.334 1.541 2.628", "O -1.338 2.316 1.582", "Si -0.666 2.287 0.087", "O 0.590 1.232 0.009", "O -1.016 -0.575 0.510", "P -2.056 -1.442 -0.224", "O -3.336 -1.643 0.495", "O -1.346 -2.841 -0.515", "O -2.351 -0.786 -1.633", "O 3.854 -0.346 -1.832", "O 1.648 1.104 -2.664", "O -0.388 -0.564 -3.340", "H 2.915 0.574 1.083", "H 1.856 -1.921 -0.687", "H -1.111 -2.131 2.956", "H 0.210 -0.967 4.623", "H -2.746 2.524 3.649", "H -3.499 1.002 1.901", "H -1.698 1.968 -0.918", "H -0.096 3.627 -0.159", "H -0.725 -0.255 -4.195", "H -0.366 -2.676 -0.592", "H 4.700 0.125 -1.813", "H 2.487 0.604 -2.526", "H 3.485 -0.264 -0.913", "H 0.366 0.046 -3.118", "H -1.563 -0.673 -2.260", "H 1.362 1.310 -1.752"], "saddle 2": ["O 1.089 -1.398 -0.997", "Si 0.618 0.190 -0.956", "O 1.525 1.497 -1.446", "O -0.812 0.499 -0.133", "Si -1.281 1.460 1.107", "O -0.612 2.950 0.960", "Si 0.752 3.853 0.873", "O 2.061 2.935 1.234", "Si 2.731 1.447 1.083", "O 1.584 0.331 0.649", "O -0.205 0.139 -2.530", "P -1.335 -0.837 -3.033", "O -0.921 -2.259 -2.688", "O -2.610 -0.437 -2.110", "O -1.707 -0.565 -4.453", "O -1.950 -3.416 -0.509", "O -1.228 -2.442 1.888", "O 1.140 -1.472 2.191", "H 0.561 -1.916 -1.645", "H -1.478 -2.765 0.978", "H -0.878 0.878 2.403", "H -2.746 1.609 1.017", "H 0.668 4.926 1.883", "H 0.875 4.407 -0.489", "H 3.200 1.026 2.420", "H 3.850 1.495 0.127", "H 1.304 1.827 -2.328", "H -2.299 -0.152 -1.226", "H -1.713 -4.353 -0.573", "H -1.935 -1.836 2.156", "H -1.567 -2.992 -1.325", "H 1.756 -2.202 2.013", "H 1.365 -0.581 1.413", "H 0.199 -1.843 2.045"], "intermediate 2": ["O 1.439 1.428 -1.324", "Si 0.560 0.120 -0.818", "O 1.024 -1.449 -0.963", "O -0.595 0.437 0.342", "Si -1.523 1.732 0.733", "O -0.604 3.084 0.814", "Si 0.853 3.819 0.913", "O 1.997 2.760 1.418", "Si 2.886 1.421 1.129", "O 1.903 0.152 0.671", "O -0.526 0.171 -2.177", "P -1.538 -0.871 -2.800", "O -0.962 -2.262 -2.601", "O -2.881 -0.749 -1.900", "O -1.925 -0.448 -4.176", "O -1.679 -3.689 -0.409", "O -1.137 -2.012 1.703", "O 1.473 -1.746 2.326", "H 1.122 1.840 -2.140", "H -1.338 -2.642 0.967", "H -2.114 1.451 2.056", "H -2.562 1.964 -0.288", "H 0.761 4.881 1.933", "H 1.213 4.368 -0.409", "H 3.505 1.002 2.402", "H 3.892 1.681 0.088", "H 0.446 -1.941 -1.596", "H -2.791 -1.136 -1.012", "H -1.460 -3.187 -1.236", "H -1.090 -1.141 1.262", "H -2.621 -3.903 -0.485", "H 1.988 -2.534 2.094", "H 1.762 -0.618 1.342", "H 0.522 -1.982 2.141"], "saddle 3": ["O 1.500 1.460 -1.456", "Si 0.526 0.182 -1.100", "O 1.101 -1.355 -1.055", "O -0.738 0.479 -0.098", "Si -1.222 1.463 1.111", "O -0.533 2.942 0.957", "Si 0.827 3.848 0.850", "O 2.143 2.953 1.238", "Si 2.870 1.489 1.112", "O 1.750 0.334 0.731", "O -0.325 0.145 -2.585", "P -1.344 -0.926 -3.163", "O -0.866 -2.294 -2.719", "O -2.740 -0.588 -2.416", "O -1.578 -0.689 -4.614", "O -1.996 -3.471 -0.581", "O -1.328 -2.468 1.850", "O 1.177 -1.600 2.333", "H 1.334 1.866 -2.320", "H -1.550 -2.804 0.942", "H -0.846 0.886 2.418", "H -2.683 1.632 0.999", "H 0.733 4.946 1.832", "H 0.951 4.369 -0.525", "H 3.426 1.139 2.436", "H 3.928 1.552 0.089", "H 0.574 -1.928 -1.662", "H -2.681 -0.633 -1.445", "H -1.773 -4.411 -0.641", "H -2.022 -1.827 2.062", "H -1.578 -3.052 -1.379", "H 0.246 -1.904 2.147", "H 1.539 -0.413 1.392", "H 1.175 -1.323 3.261"], "the products' complex": ["O 1.236 -2.154 1.813", "Si 0.020 -1.478 0.975", "O -0.519 -2.503 -0.158", "O -1.236 -1.112 1.936", "Si -1.935 -0.026 2.940", "O -1.329 1.468 2.660", "Si -1.117 2.673 1.567", "O -1.866 2.306 0.163", "Si -2.233 1.330 -1.101", "O -1.059 1.377 -2.245", "O 2.775 1.057 0.671", "P 1.850 0.538 -0.386", "O 2.553 -0.734 -1.046", "O 1.388 1.507 -1.440", "O 0.520 -0.059 0.292", "O 2.764 -0.302 2.993", "O -0.747 -0.703 -4.022", "O 0.846 -2.197 -2.472", "H 1.831 -1.543 2.330", "H -0.048 -2.504 -1.031", "H -1.627 -0.380 4.339", "H -3.387 -0.040 2.673", "H 0.326 2.867 1.344", "H -1.748 3.894 2.107", "H -3.467 1.838 -1.736", "H -2.442 -0.042 -0.590", "H 1.977 -1.251 -1.680", "H -0.093 1.417 -1.936", "H 2.857 0.250 2.169", "H 3.662 -0.593 3.211", "H -0.902 0.083 -3.445", "H -0.320 -0.352 -4.819", "H 0.284 -1.673 -3.110", "H 1.187 -2.959 -2.965"], "saddle 4": ["O 3.189 0.035 -0.265", "Si 1.791 0.283 0.590", "O 2.392 1.714 1.341", "O 1.492 -0.617 1.942", "Si 0.707 -0.485 3.369", "O -0.910 -0.520 3.074", "Si -1.998 -0.963 1.927", "O -1.267 -1.859 0.771", "Si 0.095 -2.452 0.074", "O 1.069 -1.237 -0.468", "O 0.423 1.089 0.044", "P 0.199 2.408 -0.823", "O -1.251 2.786 -0.764", "O 1.052 3.516 -0.035", "O 0.789 2.175 -2.193", "O -3.073 0.997 -1.626", "O -1.848 -0.911 -3.114", "O 0.728 -0.412 -2.723", "H 3.204 -0.772 -0.798", "H -2.316 -0.246 -2.542", "H 1.081 -1.651 4.191", "H 1.015 0.788 4.050", "H -2.571 0.248 1.311", "H -3.041 -1.785 2.571", "H -0.322 -3.232 -1.110", "H 0.819 -3.288 1.050", "H 3.330 1.706 1.576", "H 1.717 3.061 0.556", "H -3.478 0.635 -0.824", "H -2.060 -1.774 -2.727", "H -2.401 1.653 -1.299", "H -0.234 -0.608 -2.934", "H 0.905 -0.869 -1.576", "H 0.773 0.589 -2.616"]}, "run_times": ["search by a learned potential (OrbMol-v2) plus a model of solvation (34 atoms): 1,210 s on 32 vCPUs (AMD EPYC).", "convergence of saddles, with the descents to their ends, by B3LYP-D4 in C-PCM water, in PySCF, 6 runs (34 atoms): 1,124 to 2,293 s each on 16 vCPUs (AMD EPYC, Intel Xeon).", "relaxation of the lowest candidates by B3LYP-D4 in C-PCM water, in PySCF, 5 runs (26 to 34 atoms): 778 to 1,712 s each on 16 vCPUs (AMD EPYC, Intel Xeon).", "vibrations by B3LYP-D4 in C-PCM water, in PySCF, 17 runs (26 to 34 atoms): 705 to 1,901 s each on 32 vCPUs (AMD EPYC, Intel Xeon).", "def2-TZVPD single points in PySCF, in four functionals in SMD water, and in ωB97M-V also in C-PCM and a vacuum, 10 runs (34 atoms): 669 to 1,132 s each on 16 vCPUs (AMD EPYC, Intel Xeon).", "search by a learned potential (OrbMol-v2) plus a model of solvation, 3 runs (16 to 26 atoms): 283 to 438 s each on 16 vCPUs (AMD EPYC).", "relaxation of the lowest candidates by B3LYP-D4 in C-PCM water, in PySCF (18 atoms): 342 s on 8 vCPUs (AMD EPYC).", "vibrations by B3LYP-D4 in C-PCM water, in PySCF, 2 runs (16 to 18 atoms): 207 to 242 s each on 16 vCPUs (AMD EPYC).", "relaxation of the lowest candidates by B3LYP-D4 in C-PCM water, in PySCF, 2 runs (8 to 16 atoms): 66 to 199 s each on 4 vCPUs (AMD EPYC).", "search by a learned potential (OrbMol-v2) plus a model of solvation (8 atoms): 161 s on 4 vCPUs (AMD EPYC).", "vibrations by B3LYP-D4 in C-PCM water, in PySCF (8 atoms): 79 s on 4 vCPUs (AMD EPYC).", "def2-TZVPD single points in PySCF, in four functionals in SMD water, and in ωB97M-V also in C-PCM and a vacuum, 3 runs (8 to 18 atoms): 177 to 450 s each on 4 vCPUs (AMD EPYC, Intel Xeon).", "def2-TZVPD single points in PySCF, in four functionals in SMD water, and in ωB97M-V also in C-PCM and a vacuum (26 atoms): 813 s on 8 vCPUs (AMD EPYC)."]}